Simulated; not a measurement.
{"formula": "Na2Ba6Cr2Ru2O17", "space_group": "P6_3/mmc", "property": "electric field gradients and quadrupole couplings", "method": {"name": "r²SCAN", "program": "dft", "known_error": "In our tests on 74 crystals, none a known magnet or with a U, 83 quadrupole couplings lay typically 10% from the measured ones, but small ones can be far off, and in four salts with nearly degenerate d orbitals Fe's Mössbauer splittings were mostly 1.6 to 3 times too large."}, "notes": ["The gradients are for atoms at rest. Vzz is the tensor's principal value of largest size. A coupling is the size of eQVzz/h, for the isotope's tabulated quadrupole moment Q (Stone, IAEA, INDC(NDS)-0833, 2021). A site's number counts its element's sites in the structure's order.", "The gradients are those of the magnetic state, whose order, uneven filling of the orbitals or slight distortion can give a site a gradient or an asymmetry that the structure's symmetry forbids. Where it makes a site's atoms differ, the largest is given. An NQR line leaves out the hyperfine field of that order, which would split it.", "The remaining notes are on the crystal's structure and ground state.", "r²SCAN can choose the wrong magnetic order, or give one to a crystal that really has none."], "caution": "The crystal's structure or ground state is in some doubt; see the notes after the results.", "structure": {"cell": {"a": 5.836, "c": 29.645}, "sites": [["Na", "4e", 0, 0, 0.1244], ["Ba", "2a", 0, 0, 0], ["Ba", "2b", 0, 0, 0.25], ["Ba", "4f", "1/3", "2/3", 0.0928], ["Ba", "4f", "1/3", "2/3", 0.6789], ["Cr", "4f", "1/3", "2/3", 0.5523], ["Ru", "4f", "1/3", "2/3", 0.2046], ["O", "4f", "1/3", "2/3", 0.0042], ["O", "6h", 0.4875, -0.025, 0.25], ["O", "12k", 0.1774, 0.3548, 0.1702], ["O", "12k", 0.1764, 0.3528, 0.5732]], "relaxed_in": "r²SCAN", "starting_structure": "a measured one from the Crystallography Open Database"}, "values": {"sites": {"Na": {"Vzz_1e21_V_per_m2": -0.51, "asymmetry": 0.06, "Vzz_axis": "along c", "isotope": "23Na", "quadrupole_coupling_size_MHz": 1.28, "highest_NQR_line_MHz": 0.642}, "Ba1": {"Vzz_1e21_V_per_m2": -16.9, "asymmetry": 0.0, "isotope": "137Ba", "quadrupole_coupling_size_MHz": 96.3, "highest_NQR_line_MHz": 48.1}, "Ba2": {"Vzz_1e21_V_per_m2": 2.04, "asymmetry": 0.07, "isotope": "137Ba", "quadrupole_coupling_size_MHz": 11.7, "highest_NQR_line_MHz": 5.83}, "Ba3": {"Vzz_1e21_V_per_m2": -11.9, "asymmetry": 0.2, "isotope": "137Ba", "quadrupole_coupling_size_MHz": 67.9, "highest_NQR_line_MHz": 34.2}, "Ba4": {"Vzz_1e21_V_per_m2": 8.98, "asymmetry": 0.03, "isotope": "137Ba", "quadrupole_coupling_size_MHz": 51.2, "highest_NQR_line_MHz": 25.6}, "Cr": {"Vzz_1e21_V_per_m2": 9.63, "asymmetry": 0.12, "isotope": "53Cr", "quadrupole_coupling_size_MHz": 34.9, "highest_NQR_line_MHz": 17.5}, "Ru": {"Vzz_1e21_V_per_m2": -1.55, "asymmetry": 0.12, "isotope": "101Ru", "quadrupole_coupling_size_MHz": 17.3, "highest_NQR_line_MHz": 5.16}, "O1": {"Vzz_1e21_V_per_m2": -3.82, "asymmetry": 0.34, "isotope": "17O", "quadrupole_coupling_size_MHz": 2.36, "highest_NQR_line_MHz": 0.694}, "O2": {"Vzz_1e21_V_per_m2": -5.2, "asymmetry": 0.05, "isotope": "17O", "quadrupole_coupling_size_MHz": 3.22, "highest_NQR_line_MHz": 0.965}, "O3": {"Vzz_1e21_V_per_m2": 5.93, "asymmetry": 0.12, "isotope": "17O", "quadrupole_coupling_size_MHz": 3.67, "highest_NQR_line_MHz": 1.1}, "O4": {"Vzz_1e21_V_per_m2": -3.98, "asymmetry": 0.8, "isotope": "17O", "quadrupole_coupling_size_MHz": 2.46, "highest_NQR_line_MHz": 0.673}}}, "ground_state": {"method": "r²SCAN", "program": "dft", "energy_above_hull_meV_per_atom": 0, "magnetic_order": "antiferromagnetic"}, "notes_on_the_results": {"notes": ["Among the atoms of Na, Vzz lies along 2 different directions.", "The remaining notes are on the crystal's structure and ground state.", "In its magnetic order, a distortion shifts atoms by up to 0.05 Å, which is averaged out in the structure that is given.", "Without a U, the gap in r²SCAN of a compound with moments on an open d shell can be several times too narrow.", "The ground state leaves out spin–orbit coupling, which is strong on Ru, and can change or remove the moments, and with them the order and any gap."]}, "run_times": {"this_property": ["r²SCAN single point with electric field gradients (116 atoms, 48 k-points, spin-polarised): 10 min on 32 vCPUs (AMD EPYC)."]}}